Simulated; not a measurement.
{"formula": "Y2Fe3Si5", "space_group": "P4/mnc", "property": "surface energy and work function", "of": {"face": "(1 1 0)", "terminations": ["Y, with Si at 0.17 Å beneath it as cut", "Fe, with YSi at 0.25 Å beneath it as cut"]}, "method": {"name": "r²SCAN on a slab", "program": "dft", "known_error": "In our r²SCAN tests on four faces of Fe and Ni, work functions were 0.25 to 1.0 eV too low, and Fe's mean surface energy matched measurement; other magnets' are untested."}, "notes": ["The slab was started in the crystal's magnetic order, and no other was tried at the face.", "The surface stress is rough: in our test on one face of a metal, it went from 0.8 to 1.9 N/m with the mesh and the thickness.", "The moments are sizes, for each element's outermost atoms, however deep those lie. Each is within a sphere whose radius is about 0.4 of its atom's shortest bond, so a change in that bond at the face changes the value by that alone.", "The cut breaks 22.4 Y–Si (2.75 to 3.02 Å), 12.5 Fe–Si (2.33 to 2.59 Å), 5.0 Fe–Fe (2.79 Å), 5.0 Si–Si (2.46 Å), 5.0 Y–Fe (3.12 Å) and 5.0 Y–Y (3.60 Å) bonds per nm², for the two new faces together.", "The slab's two sides differ, so its energy and stress are their means, and any pair of numbers is in the order of the terminations.", "The slab is bare and stoichiometric. A learned potential (PET-OMat) chose its cut and starting positions, from which r²SCAN relaxed it, with its middle held. A reconstruction may have been missed, and no other thickness was tried.", "The remaining notes are on the crystal's structure and ground state.", "r²SCAN puts the magnetic metals Cr, Fe and Co too low in energy beside many of their compounds, so one that has been made can seem unstable, most of all where that element is among its competing phases.", "r²SCAN can give a metal moments that are too large, or that the real one lacks, and can choose the wrong order."], "values": {"mean_surface_energy_J_per_m2": 1.84, "work_function_eV": [3.39, 3.92], "mean_tensile_surface_stress_averaged_over_directions_N_per_m": 1.4, "outer_atoms_move_out_from_slab_middle_A": [{"Y": -0.11}, {"Fe": -0.16}], "moment_within_spheres_of_topmost_atoms_μB": [{"Fe": 0.05}, {"Fe": 2.23}], "their_moment_within_spheres_in_the_crystal_μB": [{"Fe": 0.86}, {"Fe": 0.92}]}, "structure": {"cell": {"a": 10.304, "c": 5.504}, "sites": [["Y", "8h", 0.0689, 0.2371, 0], ["Fe", "4d", 0, 0.5, 0.25], ["Fe", "8h", 0.3539, 0.6241, 0], ["Si", "4e", 0, 0, 0.2756], ["Si", "8g", 0.1777, 0.6777, 0.25], ["Si", "8h", 0.1785, 0.4802, 0]], "relaxed_in": "r²SCAN", "starting_structure": "a calculated one from the Materials Project", "slab": {"atoms": 80, "thickness_A": 14.6, "surface_cell": {"a": 5.5, "b": 14.57, "gamma": 90.0}}}, "ground_state": {"method": "r²SCAN", "program": "dft", "energy_above_hull_meV_per_atom": 6, "magnetic_order": "antiferromagnetic"}, "notes_on_the_results": {"notes": ["Another cut of this face gives 1.84 J/m², as the mean of its two sides."]}, "run_times": {"this_property": ["The learned potential PET-OMat, first guess at the structure, which DFT may not use (80 atoms): 8 s on 4 vCPUs (Intel Xeon).", "The learned potential PET-OMat, screening and relaxations of candidate slabs, 2 runs (at most 96 atoms): 95 s (2 faces) and 2.1 min (1 face) on 16 vCPUs (AMD EPYC).", "r²SCAN relaxation in a fixed cell, 3 runs (80 atoms, spin-polarised, cell with vacuum): from 6.7 min (21 k-points, 6 steps) to 20 min (21 k-points, 10 steps) on 16 vCPUs (AMD EPYC), summing to 36 min.", "r²SCAN single point, 5 runs (80 atoms, spin-polarised): from 3.8 min (200 k-points) to 9.7 min (40 k-points, cell with vacuum) on 16 vCPUs (AMD EPYC), summing to 32 min.", "Together these used 19 vCPU-hours.", "These runs were for 3 cuts of its faces together."]}}